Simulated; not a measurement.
{"formula": "NaHfCl14", "space_group": "P1", "property": "relaxed structure and formation energy", "method": {"name": "r²SCAN+rVV10", "program": "dft", "known_error": "On crystals of molecules or chains in our tests, it missed measured formation enthalpies by 0.07 eV per atom and volumes by 3% on average. Its competing phases and elements may have used any of our builds. Put on one zero, their energies agreed within 0.13 meV per atom in nine of ten, but about one magnetic run in fifty ended in another state."}, "notes": ["DFT took every step of the relaxation. No distortion of lower symmetry was looked for, except any that an order of spins or orbitals brings, so the crystal may be unstable against one.", "The values with spin–orbit coupling rest on a further run, with no atom moved and the spins started along c. All the others leave it out.", "The hull is built from a list of measured and predicted phases of these elements, in the same method. Most of those were relaxed by a learned potential and then loosely by DFT, which in a few left the potential's cell as it was.", "In our tests the cohesive energies of 22 transition metals missed by 0.4 eV per atom on average, and a compound carries its elements' errors in proportion.", "A label such as Cl1 counts that element's sites, in the structure's order.", "Through its 6 Cl, Na shares edges with 2 Hf. Through its 6 Cl, Hf shares edges with 2 Na.", "The formation energy is relative to bcc Na, hcp Hf and Cl₂ molecules.", "Where the moments lie on non-metals, the gap in r²SCAN+rVV10 can be far narrower than a hybrid functional's.", "r²SCAN+rVV10 can choose the wrong magnetic order, or give one to a crystal that really has none."], "caution": "Some of these results are doubtful; see the notes after them.", "values": {"formation_energy_eV_per_atom": -0.985, "energy_above_hull_meV_per_atom": 88, "cohesive_energy_eV_per_atom": 2.62, "band_gap_eV": 0.53, "gap_is_direct": false, "least_direct_gap_eV": 0.57, "density_g_per_cm3": 2.52, "volume_Å3_per_atom": 28.79, "magnetic_order": "ferromagnetic", "kind_of_order_is_decided_in_this_method": false, "net_moment_μB_per_formula_unit": 1.0, "formation_energy_with_spin_orbit_eV_per_atom": -0.985, "band_gap_with_spin_orbit_eV": 0.52, "dimensions_of_bonding": 1, "is_polar": true, "nearest_neighbours_Å": {"Cl–Cl": 2.0, "Hf–Cl": 2.38, "Na–Cl": 2.73}, "neighbours": {"Na": "6 Cl at 2.73 to 3.02 Å [distorted NaCl₆ trigonal prism; 1 more Cl at 3.43 Å]", "Hf": "6 Cl at 2.38 to 2.52 Å [HfCl₆ octahedron, angles 70 to 104°]", "Cl1 and Cl4": "1 Cl at 2.01 to 2.02 Å and 1 Na at 2.88 to 3.02 Å", "Cl2, Cl7, Cl9, Cl11, Cl12 and Cl14": "1 Cl at 2.00 to 2.02 Å", "Cl3, Cl5, Cl10 and Cl13": "1 Hf at 2.38 to 2.51 Å and 1 Na at 2.73 to 2.89 Å", "Cl6 and Cl8": "1 Hf at 2.39 to 2.52 Å"}, "shortest_distances_of_other_pairs_Å": {"Na–Hf": 3.68}, "lowest_mixture_of_other_formulas": [{"formula": "Cl2", "space_group": "Cmce", "share_of_atoms": 0.562, "formation_energy_eV_per_atom": -0.207, "structure_is_from": "the Materials Project"}, {"formula": "Na2HfCl6", "space_group": "P2_1/c", "share_of_atoms": 0.281, "formation_energy_eV_per_atom": -2.196, "structure_is_from": "OQMD"}, {"formula": "HfCl4", "space_group": "P2/c", "share_of_atoms": 0.156, "formation_energy_eV_per_atom": -2.168, "structure_is_from": "the Materials Project"}], "energy_above_that_mixture_meV_per_atom": 88}, "structure": {"cell": {"a": 7.361, "b": 7.176, "c": 9.618, "alpha": 82.59, "beta": 72.91, "gamma": 71.65}, "sites": [["Na", "1a", 0, 0, 0], ["Hf", "1a", 0.464, 0.0139, 0.0647], ["Cl", "1a", 0.1246, 0.1383, 0.7029], ["Cl", "1a", 0.0433, 0.6605, 0.6977], ["Cl", "1a", 0.1287, 0.2656, 0.1236], ["Cl", "1a", 0.2143, 0.6289, 0.8328], ["Cl", "1a", 0.2853, 0.7592, 0.1229], ["Cl", "1a", 0.3462, 0.0793, 0.332], ["Cl", "1a", 0.4268, 0.5342, 0.3566], ["Cl", "1a", 0.4725, 0.0087, 0.8148], ["Cl", "1a", 0.5146, 0.355, 0.5192], ["Cl", "1a", 0.6354, 0.2616, 0.0139], ["Cl", "1a", 0.7082, 0.9417, 0.4369], ["Cl", "1a", 0.8449, 0.6544, 0.4555], ["Cl", "1a", 0.7563, 0.7617, 0.0879], ["Cl", "1a", 0.8941, 0.2343, 0.6124]], "relaxed_in": "r²SCAN+rVV10", "before_relaxation": {"source": "a calculated one from the Alexandria database", "space_group": "P1", "cell": {"a": 7.73, "b": 8.509, "c": 10.397, "alpha": 75.68, "beta": 80.99, "gamma": 66.43}, "sites": [["Na", "1a", 0, 0, 0], ["Hf", "1a", 0.491, 0.0137, 0.0477], ["Cl", "1a", 0.1022, 0.1702, 0.7117], ["Cl", "1a", 0.1175, 0.6556, 0.7269], ["Cl", "1a", 0.1559, 0.2352, 0.0515], ["Cl", "1a", 0.2362, 0.6895, 0.8721], ["Cl", "1a", 0.3529, 0.7797, 0.0967], ["Cl", "1a", 0.3657, 0.0681, 0.2805], ["Cl", "1a", 0.4428, 0.5119, 0.338], ["Cl", "1a", 0.4936, 0.0233, 0.8164], ["Cl", "1a", 0.4965, 0.326, 0.5072], ["Cl", "1a", 0.6271, 0.2335, 0.0075], ["Cl", "1a", 0.6412, 0.905, 0.4813], ["Cl", "1a", 0.738, 0.6433, 0.5398], ["Cl", "1a", 0.787, 0.7885, 0.1156], ["Cl", "1a", 0.8544, 0.2563, 0.6226]]}}, "notes_on_the_results": {"notes": ["The lowest orders that were compared lie within 1 meV per magnetic atom of each other, so in this method the crystal would order only below about 10 K, if at all, unless other pairs of spins couple more strongly.", "The crystal's relaxation moved far from the starting structure.", "The strongest bonds, judged by their lengths, form chains and separate Cl₂ groups, and the shortest contact between those is Cl–Cl at 2.85 Å.", "The magnetic order is undecided, since the lowest states are too close to rank with confidence.", "The band gap runs from the top of the valence bands at the zone-boundary point k = (0.5, 0, 0) in the majority spin to the bottom of the conduction bands at the zone-boundary point k = (0, 0.5, 0.5) in the other. The least direct gap within one spin lies at the zone-boundary point k = (0, 0.5, 0.5). Here k is in the reciprocal axes of the conventional cell."]}, "run_times": {"relaxation_and_ground_state": ["The learned potential PET-MAD, first guess at the structure, which DFT may not use (16 atoms): 23 s on 4 vCPUs (AMD EPYC).", "r²SCAN+rVV10 single point, 44 runs: from 5 s (16 atoms, 48 k-points, light settings) to 92 s (32 atoms, 32 k-points, spin-polarised, light settings) on 16 vCPUs, summing to 30 min.", "r²SCAN+rVV10 relaxation, 12 runs (spin-polarised): from 22 s (16 atoms, 100 k-points, 2 steps) to 11 min (32 atoms, 128 k-points, 7 steps) on 16 vCPUs, summing to 43 min.", "r²SCAN+rVV10 single point with band energies, 3 runs (16 atoms, spin-polarised): from 34 s (36 k-points, bands at 21 k-points) to 68 s (100 k-points, bands at 61 k-points) on 16 vCPUs, summing to 2.3 min.", "r²SCAN+rVV10+SOC single point with band energies (16 atoms, 36 k-points, bands at 21 k-points): 79 s on 16 vCPUs (Intel Xeon).", "Together these used 20 vCPU-hours."]}}